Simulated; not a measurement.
{"formula": "EuAcPd4", "space_group": "F-43m", "property": "Bader charges", "method": {"name": "r²SCAN, with Bader's analysis of the density", "program": "our DFT code", "known_error": "In our tests on over 100 crystals, our DFT code's and VASP's mean charges of an element differed by 0.01 e in the median, and by about 0.3 e at most, in perchlorates, where our DFT code's match a calculation with all the electrons."}, "notes": ["A Bader charge is not an oxidation state: in a salt it's usually smaller, and in an alloy it also counts how the atoms share the space.", "Our own script averages the atoms' charges, and gives any maximum of the density on a bond between two like atoms of a non-metal or metalloid to those atoms.", "Electrons between the atoms, as in an electride, count as an atom's unless the density has a maximum there.", "The values leave out spin–orbit coupling.", "The remaining notes are on the crystal's structure and ground state.", "r²SCAN puts Eu's filled 4f levels too high, which narrows the gap of a compound of divalent Eu or closes it, and its volume can be 5% too small.", "r²SCAN can choose the wrong magnetic order in a metal."], "caution": "The crystal's structure or ground state is in some doubt; see the notes after the results.", "values": {"mean_charges_e": {"Eu": 1.2, "Ac": 1.54, "Pd": -0.69}, "mean_basin_volumes_Å3": {"Eu": 18.9, "Ac": 23.4, "Pd": 20.0}}, "structure": {"cell": {"a": 7.877}, "sites": [["Eu", "4a", 0, 0, 0], ["Ac", "4c", 0.25, 0.25, 0.25], ["Pd", "16e", 0.6254, 0.6254, 0.6254]], "relaxed_in": "r²SCAN", "starting_structure": "a calculated one from the Open Quantum Materials Database"}, "ground_state": {"method": "r²SCAN", "program": "our DFT code", "energy_above_hull_meV_per_atom": 18, "magnetic_order": "ferromagnetic"}, "notes_on_the_results": {"notes": ["The remaining notes are on the crystal's structure and ground state.", "Spin–orbit coupling takes the ground state's density of states at the Fermi level from 0.65 to 0.80 per eV per atom. So large a change may come from a sharp peak, and is then unreliable."]}, "run_times": {"this_property": ["Our DFT code, r²SCAN single point with Bader charges (6 atoms, 1,024 k-points, spin-polarised): 82 s on 4 vCPUs (Intel Xeon)."]}}